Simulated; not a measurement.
{"formula": "Ni12B5As", "space_group": "Immm", "property": "optical response and colour of a metal", "method": {"name": "r²SCAN", "program": "dft", "known_error": "In our tests on 21 metals, its reflectance near 633 nm missed the measured one by 4 percentage points in the median, but by 19 to 28 in copper, TiN and AuAl₂, and in an earlier test by 38 in VN."}, "notes": ["The spectrum is that of independent particles, without local fields or spin–orbit coupling. The free electrons' damping isn't calculated, but taken as 0.1 eV. The transitions between bands are smeared by 0.1 eV, and their lifetimes, which would smooth peaks and dips, are left out.", "A reflectance is a flat surface's at normal incidence, and the colour is that of its mirror reflection in daylight. They and ε are means over polarisations. The film is free-standing and has that mean ε, and the sunlight is AM1.5G. The sphere is far smaller than the wavelength, and a value for a range is a mean over photon energy.", "The lowest plasmon is taken as the first energy at which ε₁ rises through zero with an ε₂ under 2, or under 5 if that zero is sharp. The strongest peak of energy loss can lie far higher. Over 8 eV ε₁ often grazes zero, so the plasmon can be many eV wide, and another zero could have counted. Its energy hasn't been tested against measurement."], "structure": {"cell": {"a": 6.63, "b": 6.677, "c": 7.489}, "sites": [["Ni", "8l", 0, 0.1849, 0.2289], ["Ni", "8m", 0.3151, 0, 0.326], ["Ni", "8n", 0.2828, 0.1812, 0], ["B", "2a", 0, 0, 0], ["B", "4g", 0, 0.3426, 0], ["B", "4j", 0.5, 0, 0.1192], ["As", "2c", 0.5, 0.5, 0]], "relaxed_in": "r²SCAN", "starting_structure": "a calculated one from the Alexandria database"}, "values": {"unscreened_plasma_energy_of_free_electrons_eV": 3.04, "least_unscreened_plasma_energy_over_polarisations_eV": 2.71, "polarisation_of_plasmon_and_onset": "along b", "lowest_plasmon_eV": 21.42, "interband_onset_eV": null, "reflectance_percent": {"450 nm": 52, "550 nm": 58, "633 nm": 59, "650 nm": 60}, "permittivity_at_633_nm": {"ε1": -6.2, "ε2": 19}, "interband_ε2": {"0.5 eV": 112, "0.75 eV": 75, "1 eV": 45, "1.25 eV": 31, "1.5 eV": 25, "2 eV": 19, "3 eV": 9.6, "5 eV": 7.7}, "plasmonic_quality_−ε1/ε2_at_633_nm": 0.32, "colour_CIELAB": {"L*": 81, "a*": -2, "b*": 5, "C*": 6}, "sunlight_absorbed_by_an_opaque_piece_percent": 37, "daylight_through_a_10_nm_film_percent": 25, "width_of_hyperbolic_range_eV": 0.0, "absorption_of_a_small_sphere_in_water_um2_per_um3": {"400 to 700 nm": 20, "700 to 1350 nm": 4.8}, "mean_interband_ε2_from_800_to_2500_nm": 53}, "ground_state": {"method": "r²SCAN", "program": "dft", "energy_above_hull_meV_per_atom": 53, "magnetic_order": "none"}, "notes_on_the_results": {"notes": ["The free electrons' plasma energy is 3.04 eV (2.7 along a, 3.3 along b and 3.1 along c). The plasmon is given for light polarised along b, where the crystal conducts best. That polarisation's ε₁ first rises through zero at 3.32 eV, but with an ε₂ of 6.8 that is too damped to count as a plasmon. The lowest zero that is sharp, or has little loss, is the plasmon at 21.42 eV.", "For light polarised along b, the ε₂ of the transitions between bands is already over 1 at 0.3 eV, the lowest energy that is looked at, so no onset is given. A clear window, in which it stays under 1 just above the plasmon, is looked for only where the plasmon lies under 5 eV.", "At 633 nm, by axis, ε is −5.1 + 18i along a, −3.8 + 14i along b and −9.7 + 26i along c. Depending on the polarisation, it reflects 58% along a, 54% along b and 65% along c, a contrast of 11 points.", "The absorption of a small sphere of it in water has no strong, clear peak between 0.5 and 5 eV, but rises to 49 μm² per μm³ by 5 eV. The sphere's plasmon needs ε₁ near −3.5 and a small ε₂.", "From 5.41 eV to 8 eV, the highest that is looked at, ε₁ is negative for one polarisation and positive for another, and that is the widest of several such stretches. But to count as hyperbolic it has to be larger in size than ε₂ in both, and no such range is 0.05 eV wide. Within that stretch it comes nearest at 6.62 eV, where ε is −1.8 + 5.8i along a, 2.7 + 8.7i along b and 1.0 + 5.4i along c."]}, "run_times": {"this_property": ["r²SCAN single point with independent-particle optics (18 atoms, 7×7×7 k-mesh, 244 bands, k·p interpolation between the k-points): 3.0 min on 4 vCPUs (AMD EPYC)."]}}